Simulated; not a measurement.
{"formula": "V2NiPd3", "space_group": "Pmm2", "property": "magnetocrystalline anisotropy and orbital moments", "method": {"name": "r²SCAN with spin–orbit coupling, in the projected form, by second variation, summed by tetrahedra, without the spins' canting", "program": "dft", "known_error": "On 20 ferromagnetic metals in our tests, given their measured structures and orders, it had the measured easy direction for 16 and the anisotropy constant within a factor of two for 10, but another order can reverse its sign. r²SCAN has no unique form for spins that can tilt. On 60 random magnets with small cells, in the DFT code but with smearing, older PAW data and coarser k-meshes, the spin–orbit part in its multicollinear form, which we trust less, differed from the projected form's by a median of 21%, and had the other sign for 6."}, "notes": ["In the calculated order, spins are opposed in all of the V1–V1 pairs at 2.70 Å and in all of the V2–V2 pairs at 2.70 Å. An element's sites are numbered as they come in the structure. The real crystal's pattern can be another.", "The anisotropy is for 0 K, and includes the dipolar energy. We haven't tested the orbital moments against measurements.", "The remaining notes are on the crystal's structure and ground state.", "r²SCAN can give a metal moments that are too large, or that the real one lacks, and can choose the wrong order."], "caution": "Some of these results are doubtful; see the notes after them.", "values": {"anisotropy_constant_MJ_per_m3": 0.055, "anisotropy_energy_meV_per_magnetic_atom": 0.014, "easy_axis": "c", "hard_axis": "[−0.91 1 0]", "direction_is_clear_of_the_k_point_error": true, "orbital_moments_μB": {"spins along c": {"V1": 0.012, "V2": 0.01, "Ni": 0.026, "Pd1": 0.006, "Pd2": 0.005, "Pd3": 0.004}, "spins along [1 0.48 0]": {"V1": 0.0, "V2": 0.004, "Ni": 0.019, "Pd1": 0.003, "Pd2": 0.005, "Pd3": 0.001}}}, "structure": {"cell": {"a": 2.703, "b": 3.718, "c": 8.153}, "sites": [["V", "1a", 0, 0, 0], ["V", "1d", 0.5, 0.5, 0.4809], ["Ni", "1a", 0, 0, 0.3261], ["Pd", "1a", 0, 0, 0.6449], ["Pd", "1d", 0.5, 0.5, 0.1691], ["Pd", "1d", 0.5, 0.5, 0.8325]], "relaxed_in": "r²SCAN", "starting_structure": "a calculated one from the Open Quantum Materials Database"}, "ground_state": {"method": "r²SCAN", "program": "dft", "energy_above_hull_meV_per_atom": 34, "magnetic_order": "antiferromagnetic"}, "notes_on_the_results": {"notes": ["Spin–orbit coupling is added to the collinear state by second variation. In r²SCAN the spin moments within atomic spheres are V1 ±1.45, V2 ±1.20, Ni ±0.31, Pd1 ±0.06, Pd2 ±0.06, Pd3 ±0.05 μB. The magnetic atoms are taken to be those of V1 and V2.", "The easiest direction is c. Spins along [1 0.48 0] cost 0.0140 meV per magnetic atom more, and along [−0.91 1 0], the hardest, 0.0790. The barrier between the first two is K = 0.055 MJ/m³, to within about 0.007 from the k-points and how they are summed. The order has less symmetry than the crystal, and these directions are for one of its domains.", "In meV per magnetic atom, the energy along [1 0.48 0] less that along c is made of +0.0026 from spin–orbit coupling in second variation with smearing, −0.0003 from removing the smearing and +0.0117 from the dipolar fields between the atoms (without a sample's shape). Half the change in each element's spin–orbit energy is V −0.0624, Ni +0.0160, Pd +0.0489. That splits what two elements cause together equally between them, and would add up to the first part if second order were exact.", "Orbital moments are means over a site's atoms, projected on orthogonalised (Löwdin) atomic orbitals, in second variation, and positive where parallel to the atom's spin.", "The elements' parts nearly cancel, so second variation may be far off a self-consistent result.", "The dipolar part is summed over the spin density of the run without spin–orbit coupling. It leaves out each atom's field on itself, taking an atom to be all the points that lie nearest to it. With touching spheres as the atoms, it would be +0.0121 meV per magnetic atom, in place of +0.0117.", "In its projected form, r²SCAN sees the spin density only along the direction that is being tested, so a tilt of the spins away from that direction has no exchange field. Symmetry lets the spins cant when they lie along some of these directions. The projected form leaves out the energy of that canting, which can exceed the whole anisotropy, and reverse its sign.", "The finest k-mesh has 2,048 points. The directions' energies are summed on it by tetrahedra, which have no smearing but converge more slowly with the k-mesh. The density, the spin and orbital moments and the elements' shares have a Gaussian smearing of 0.1 eV. The PAW data and the cutoff, of 528 eV, are the defaults of the DFT code.", "The remaining notes are on the crystal's structure and ground state.", "In its magnetic order, a distortion strains the crystal by up to 0.3%, which is averaged out in the structure that is given."]}, "run_times": {"this_property": ["r²SCAN single point (12 atoms, 256 k-points, spin-polarised): 42 s on 8 vCPUs (Intel Xeon).", "NumPy and SciPy, dipolar sum over the spin density: 3 s on 8 vCPUs (Intel Xeon).", "r²SCAN single point with force-theorem magnetic anisotropy, continued from the converged state (12 atoms, 256 k-points, 2,048-point k-mesh for the non-self-consistent bands, spin-polarised): 12 min on 8 vCPUs (Intel Xeon).", "Together these used 1.7 vCPU-hours."]}}